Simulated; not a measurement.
{"reaction": "CuCp(thf) → CuCp + THF", "what": "Loss of thf from (cyclopentadienyl)(tetrahydrofuran)copper as a neutral molecule, in the gas", "ligands": {"Cp": "cyclopentadienyl", "thf": "tetrahydrofuran"}, "about": "Each species is calculated as one uncharged molecule in vacuum, in its lowest form found, whatever its form in a real solid, liquid or vapour. Molecules are chosen to fill series, and some have never been made.", "series": ["Loss of L from CuCpL as a neutral molecule, in the gas", "Loss of thf from Cu(thf)Z as a neutral molecule, in the gas"], "method": {"program": "The DFT code, in Gaussian basis sets, with all electrons and scalar relativity (X2C).", "structures": "Shapes, conformers and spins were searched with the learned potential OrbMol-v2. The lowest few of each spin were then relaxed in PBE0-D3(BJ), which also gave the harmonic vibrations. That used x2c-TZVPPall on C and H, and the energies' basis on other atoms.", "energies": "Single points on those structures, each with a search for lower electronic states, in x2c-TZVPPall (quadruple zeta from K on) with added diffuse functions, and with no counterpoise correction. Open shells are unrestricted, and so is a singlet where that lowers it. Each species has the spin that is lowest in ωB97M-V, which is the main method. ωB97M(2) is a double hybrid. Its second-order term can fail badly for a partly filled d shell, above all in the first row.", "CCSD(T)": "On restricted Hartree–Fock orbitals, in x2c-TZVPPall, plus MP2's change on going to x2c-QZVPPall with added diffuse functions. Hf to Hg instead have cc-pwCVTZ-PP and cc-pwCVQZ-PP, with core potentials. The valence is correlated, with any shells just under it, and the rest is frozen. It isn't extrapolated to a complete basis.", "thermal_terms": "An ideal gas at 1 bar, of rigid rotors with PBE0-D3(BJ)'s unscaled harmonic vibrations. The entropy of modes under about 100 cm⁻¹ is damped by Grimme's formula. Only one conformer counts, so entropies and free energies of floppy molecules are rough. All the methods share these terms, and the spin–orbit shift.", "charges_and_bond_orders": "Intrinsic charges and spin populations come from the DFT code's own form of intrinsic atomic orbitals, and bond orders are Wiberg–Mayer indices in similar orbitals.", "spin_orbit_coupling": "Only degenerate radicals' first-order lowering is counted, from their PBE0 orbitals, or for a free atom from the DFT code's built-in PBE atom."}, "check_against_measurements": "On 25 measured binding enthalpies of neutral ligands (mostly CO on transition metals, and amines and ethers on group 13), ωB97M-V is off by a mean of 13 kJ/mol (12%), and misses the marks that were set beforehand. Its changes between like molecules are 52% off, and 23 of the 27 clear ones have the right sign. The other methods' mean errors are PBE0-D3(BJ) 14% (a miss), r²SCAN-D4 17% (a miss), ωB97M(2) 27% (a miss), CCSD(T) 9.9% on 18. CCSD(T)'s leaves out 2 cases with a free Cu atom or opposed spins, withheld by a rule made after this check showed that such values can be far off.", "check_of_the_search": "Of 139 random reactions that were searched again, with 2.5 times the effort and other random starts, 0 of 263 species and 2 of 32 saddles came out over 4 kJ/mol lower. The largest fall in a barrier was 41 kJ/mol (13%). The reaction enthalpies moved by a mean of 0.1 kJ/mol (0.04%). That leaves out 1 whose repeat hadn't ended.", "products_less_reactants": {"enthalpy_at_298_K_kJ_per_mol": {"ωB97M-V": 100.2, "PBE0-D3(BJ)": 106.2, "r²SCAN-D4": 127.9, "ωB97M(2)": 115.7, "CCSD(T)": 119.2}, "agreement": "The 5 values agree on its sign. They span 28 kJ/mol, or 28% of ωB97M-V's.", "its_parts_kJ_per_mol": {"ωB97M-V electronic energy": 107.5, "spin–orbit shift": 0.0, "PBE0-D3(BJ) zero-point energy": -5.8, "heating to 298 K": -1.4}, "PBE0-D3(BJ)_entropy_at_298_K_J_per_mol_K": 149, "ωB97M-V_Gibbs_energy_at_1_bar_kJ_per_mol": {"298 K": 56, "500 K": 22, "700 K": -11}, "D3(BJ)_dispersion's_part_of_PBE0's_value_kJ_per_mol": 18.9}, "the_broken_bond_in_PBE0-D3(BJ)": {"ligand": "thf", "distances_Å": {"Cu–O": 1.944}, "bond_order": 0.24, "relaxed_force_constant_N_per_m": 129, "ligand's_intrinsic_charge_e": 0.12, "ligand's_Bader_charge_e": 0.07, "electronic_energy_to_part_the_unrelaxed_fragments_kJ_per_mol": 130, "their_relaxation_afterwards_kJ_per_mol": {"the rest": -13, "the ligand": -3}}, "ceilings_on_the_rate": {"method": "A rough ceiling, as no path was searched: the equilibrium constant, times the rate at which the two products would rejoin if every collision of hard spheres 5 Å across did so, and at most kT/h. A barrier to rejoining, a change of spin or the need to line up makes the real rate lower, perhaps by powers of ten. It's the forward rate alone, in the high-pressure limit, so a small molecule at a reactor's pressure can be far slower, and a surface far faster. The rates aren't checked against measurements, and an error of 10 kJ/mol changes one 8-fold at 300 °C. The methods share their entropies, whose error can be tenfold too, and isn't in the spread.", "200 °C": {"log10_of_the_rate_per_s": {"ωB97M-V": 6.8, "PBE0-D3(BJ)": 6.1, "r²SCAN-D4": 3.7, "ωB97M(2)": 5.1, "CCSD(T)": 4.7}, "spread_across_methods_in_powers_of_ten": 3.1, "in_ωB97M-V": {"set_by": "the products' parting", "ΔH_kJ_per_mol": 98, "log10_of_the_prefactor_of_exp(−ΔH/RT)_per_s": 17.6}}, "300 °C": {"log10_of_the_rate_per_s": {"ωB97M-V": 8.8, "PBE0-D3(BJ)": 8.2, "r²SCAN-D4": 6.2, "ωB97M(2)": 7.4, "CCSD(T)": 7.0}, "spread_across_methods_in_powers_of_ten": 2.5, "in_ωB97M-V": {"set_by": "the products' parting", "ΔH_kJ_per_mol": 96, "log10_of_the_prefactor_of_exp(−ΔH/RT)_per_s": 17.5}}, "400 °C": {"log10_of_the_rate_per_s": {"ωB97M-V": 10.2, "PBE0-D3(BJ)": 9.7, "r²SCAN-D4": 8.0, "ωB97M(2)": 9.0, "CCSD(T)": 8.7}, "spread_across_methods_in_powers_of_ten": 2.1, "in_ωB97M-V": {"set_by": "the products' parting", "ΔH_kJ_per_mol": 95, "log10_of_the_prefactor_of_exp(−ΔH/RT)_per_s": 17.5}}}, "species": [{"species": "CuCp(thf)", "name": "(cyclopentadienyl)(tetrahydrofuran)copper", "formula": "C9H13CuO", "spin": "singlet", "starts_relaxed": {"by the learned potential": 48, "by DFT, until clearly higher": 2}, "in_PBE0-D3(BJ)": {"bonds_to_the_centre": [{"ligand": "Cp", "count": 1, "binds": "by 3 of its 5 possible donor atoms", "distances_Å": {"Cu–C": [1.974, 2.237, 2.261, 2.642, 2.655]}, "sum_of_those_bonds'_orders": 0.64, "ligand's_intrinsic_charge_e": -0.82}, {"ligand": "thf", "count": 1, "distances_Å": {"Cu–O": 1.944}, "bond_order": 0.24, "relaxed_force_constant_N_per_m": 129, "ligand's_intrinsic_charge_e": 0.12}], "angles_degrees": {"Cp–Cu–O": [161]}, "centre's_charge_e": {"intrinsic": 0.71, "Bader": 0.52}, "dipole_moment_D": 5.68, "highest_filled_level_eV": -5.15, "orbital_gap_eV": 4.67, "zero_point_energy_kJ_per_mol": 529.6, "entropy_at_298_K_J_per_mol_K": 451, "strongest_harmonic_infrared_bands_[cm⁻¹,km/mol]": [[741, 105], [790, 73], [941, 66], [1072, 54], [3045, 98]], "atoms_Å": "Cu 0.000 0.000 0.000; C 1.048 1.865 1.573; C 2.010 1.613 0.580; C 2.178 0.221 0.460; C 1.314 -0.413 1.414; C 0.599 0.634 2.086; H 0.699 2.839 1.885; H 2.533 2.360 -0.002; H 2.904 -0.284 -0.161; H 1.348 -1.451 1.711; H -0.086 0.496 2.909; C -0.727 2.682 -2.006; C -1.841 2.735 -0.940; C -2.380 1.311 -0.907; O -1.291 0.492 -1.368; C -0.733 1.232 -2.470; H -0.906 3.364 -2.837; H 0.235 2.931 -1.559; H -2.626 3.450 -1.183; H -1.422 3.001 0.030; H -2.668 0.955 0.079; H -3.213 1.175 -1.604; H -1.389 1.082 -3.333; H 0.250 0.818 -2.682"}}, {"species": "CuCp", "name": "(cyclopentadienyl)copper", "formula": "C5H5Cu", "spin": "singlet", "spins_tried": ["singlet", "triplet"], "starts_relaxed": {"by the learned potential": 30, "by DFT, until clearly higher": 2}, "in_PBE0-D3(BJ)": {"bonds_to_the_centre": [{"ligand": "Cp", "count": 1, "binds": "by 5 of its 5 possible donor atoms", "distances_Å": {"Cu–C": [2.158, 2.158, 2.158, 2.159, 2.159]}, "sum_of_those_bonds'_orders": 0.66, "ligand's_intrinsic_charge_e": -0.9}], "centre's_charge_e": {"intrinsic": 0.89, "Bader": 0.54}, "dipole_moment_D": 2.35, "highest_filled_level_eV": -5.68, "orbital_gap_eV": 3.53, "zero_point_energy_kJ_per_mol": 216.4, "entropy_at_298_K_J_per_mol_K": 303, "strongest_harmonic_infrared_bands_[cm⁻¹,km/mol]": [[305, 9], [762, 11], [784, 159], [1019, 61], [3254, 8]], "atoms_Å": "Cu 0.000 0.000 0.000; C 1.941 -0.126 0.936; C 1.049 -1.031 1.579; C 0.610 -1.978 0.611; C 1.230 -1.658 -0.630; C 2.053 -0.514 -0.429; H 2.477 0.681 1.412; H 0.791 -1.030 2.627; H -0.038 -2.820 0.797; H 1.134 -2.216 -1.549; H 2.689 -0.052 -1.169"}}, {"species": "THF", "name": "tetrahydrofuran", "formula": "C4H8O", "smiles": "C1CCOC1", "spin": "singlet"}], "run_times": ["search over shapes, conformers and spins, with the learned potential OrbMol-v2, 3 runs (11 to 24 atoms): 16 to 167 s each on 4 vCPUs (AMD EPYC).", "PBE0-D3(BJ) relaxations and vibrations, in the DFT code (24 atoms): 595 s on 8 vCPUs (AMD EPYC).", "single points in four functionals, with PBE0's charges and bond orders, in the DFT code (24 atoms): 187 s on 8 vCPUs (AMD EPYC).", "PBE0-D3(BJ) relaxations and vibrations, in the DFT code, 2 runs (11 to 13 atoms): 22 to 204 s each on 4 vCPUs (AMD EPYC).", "single points in four functionals, with PBE0's charges and bond orders, in the DFT code, 2 runs (11 to 13 atoms): 46 to 638 s each on 4 vCPUs (AMD EPYC).", "CCSD(T) in a triple-zeta basis, and MP2 in a quadruple-zeta one, in the DFT code (24 atoms): 41 s on one H200.", "CCSD(T) in a triple-zeta basis, and MP2 in a quadruple-zeta one, in the DFT code, 2 runs (11 to 13 atoms): 18 to 72 s each on 16 vCPUs (AMD EPYC).", "PBE0-D3(BJ) single points of the two unrelaxed fragments, in the DFT code (11 atoms): 16 s on 8 vCPUs (AMD EPYC)."]}